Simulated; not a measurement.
{"formula": "Cu2GeSe4", "space_group": "I-42m", "property": "relaxed structure and formation energy", "method": {"name": "r²SCAN", "program": "dft", "known_error": "On compounds other than oxides and halides in our tests, it missed measured formation enthalpies by 0.06 eV per atom and volumes by 1.6% on average. Its competing phases and elements may have used any of our builds. Put on one zero, their energies agreed within 0.13 meV per atom in nine of ten, but about one magnetic run in fifty ended in another state."}, "notes": ["The hull is built from a list of measured and predicted phases of these elements, in the same method. Most of those were relaxed by a learned potential and then loosely by DFT, which in a few left the potential's cell as it was.", "In our tests the cohesive energies of 22 transition metals missed by 0.4 eV per atom on average, and a compound carries its elements' errors in proportion.", "The states at the Fermi level are averaged over about 0.1 eV.", "The formation energy is relative to fcc Cu, diamond Ge and trigonal Se.", "Our list of phases has no other structure of this formula, so none was compared.", "The relaxed crystal is itself among the listed phases, one from the Materials Project."], "values": {"formation_energy_eV_per_atom": -0.216, "energy_above_hull_meV_per_atom": 67, "cohesive_energy_eV_per_atom": 3.33, "band_gap_eV": 0.0, "states_at_fermi_level_per_eV_per_atom": 0.8, "unenhanced_sommerfeld_coefficient_mJ_per_K2_per_mol_of_atoms": 1.89, "density_g_per_cm3": 5.42, "volume_Å3_per_atom": 22.57, "magnetic_order": "none", "dimensions_of_bonding": 3, "is_polar": false, "nearest_neighbours_Å": {"Cu–Se": 2.36, "Ge–Se": 2.39}, "neighbours": {"Cu": "4 Se at 2.36 Å [CuSe₄ tetrahedron]", "Ge": "4 Se at 2.39 Å [GeSe₄ tetrahedron, angles 106 to 116°]", "Se": "2 Cu at 2.36 Å and 1 Ge at 2.39 Å"}, "shortest_distances_of_other_pairs_Å": {"Cu–Ge": 3.79, "Cu–Cu": 3.89}, "lowest_mixture_of_other_formulas": [{"formula": "Cu3GeSe4", "space_group": "I-42m", "share_of_atoms": 0.762, "formation_energy_eV_per_atom": -0.312, "structure_is_from": "OQMD"}, {"formula": "Ge4Se9", "space_group": "Pca2_1", "share_of_atoms": 0.155, "formation_energy_eV_per_atom": -0.295, "structure_is_from": "the Materials Project"}, {"formula": "Se", "share_of_atoms": 0.083}], "energy_above_that_mixture_meV_per_atom": 67}, "structure": {"cell": {"a": 5.496, "c": 10.462}, "sites": [["Cu", "4d", 0, 0.5, 0.25], ["Ge", "2a", 0, 0, 0], ["Se", "8i", 0.2401, 0.2401, 0.3784]], "relaxed_in": "r²SCAN", "before_relaxation": {"source": "a calculated one from the Materials Project", "space_group": "I-42m", "cell": {"a": 5.63, "c": 10.311}, "sites": [["Cu", "4d", 0, 0.5, 0.25], ["Ge", "2a", 0, 0, 0], ["Se", "8i", 0.2424, 0.2424, 0.3768]]}}, "notes_on_the_results": {"notes": ["DFT reaches this structure both by itself and after a learned potential has taken the relaxation's first steps. No distortion of lower symmetry was looked for, except any that an order of spins or orbitals brings, so the crystal may be unstable against one.", "Through its 4 Se, Cu shares corners with 4 Cu (Cu–Se–Cu 111°) and 4 Ge. Through its 4 Se, Ge shares corners with 8 Cu.", "No lower state came from starting with parallel or opposed spins. The first, coarse run had moments, which died in the relaxation."]}, "run_times": {"relaxation_and_ground_state": ["The learned potential PET-MAD, first guess at the structure, which DFT may not use (7 atoms): 9 s on 4 vCPUs (AMD EPYC).", "r²SCAN single point, 13 runs: from 7 s (7 atoms, 75 k-points, spin-polarised) to 91 s (14 atoms, 100 k-points, spin-polarised, light settings) on 4 vCPUs, summing to 5.4 min.", "r²SCAN relaxation, 4 runs (7 atoms, spin-polarised, 6 steps): from 20 s (5×5×5 k-mesh) to 42 s (245 k-points) on 4 vCPUs, summing to 2.0 min.", "r²SCAN single point with band energies (7 atoms, 288 k-points, bands at 153 k-points): 33 s on 4 vCPUs (AMD EPYC).", "Together these used 32 vCPU-minutes."]}}